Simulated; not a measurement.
{"formula": "PtZn", "space_group": "P4/mmm", "property": "Seebeck coefficient against doping and temperature", "of": {"carriers": "electrons"}, "method": {"name": "Boltzmann equation at a constant relaxation time, on HSE06's bands with spin–orbit coupling, as our own script fitted them to its levels and r²SCAN's", "program": "The DFT code and BoltzTraP2 26.3.1", "known_error": "In our tests on five undoped semimetals at 300 K, it had the wrong sign in two, and missed the measured coefficients by 8 to 79 μV/K, while it gave another, Fe₂VAl, a false gap of about 1 eV. In later tests with the DFT code on ScAs and WSi₂, whose bands overlap by over 1 eV, it had the right signs, and missed their small coefficients by up to 7 μV/K. Our only test on a doped crystal whose bands overlap by over 0.1 eV in r²SCAN was Cu₃SbSe₄, which is really a semiconductor, and there it missed measured coefficients by up to 370 μV/K."}, "notes": ["Each mass is that of one parabolic band with as many electrons and the same conductivity or Seebeck coefficient. Those are of the electrons alone, and count the undoped crystal's own among them. The Seebeck mass is null where no such band was found.", "The values without an axis are for grains of all orientations side by side.", "While one sign of carrier conducts, the coefficient depends on how the relaxation time changes with energy, and not on its length. The second set of values has scattering in proportion to the density of states, which in doped crystals missed measurements by more, nearly always falling short, and sometimes had the wrong sign. Among undoped semimetals it had the measured sign in CoSi, NbP, NbAs, TaAs and ScAs, but on r²SCAN's bands not in Fe₂VAl.", "Doping only moves the Fermi level in the static crystal's bands, which is crude at 10²¹ per cm³. Phonon drag and polarons are left out, and whether the crystal can be so doped or so heated isn't calculated."], "caution": "Some of these results are doubtful; see the notes after them.", "structure": {"cell": {"a": 2.855, "c": 3.471}, "sites": [["Pt", "1a", 0, 0, 0], ["Zn", "1d", 0.5, 0.5, 0.5]], "relaxed_in": "r²SCAN", "starting_structure": "a measured one from the Crystallography Open Database"}, "values": {"seebeck_coefficient_microvolt_per_K": null}, "ground_state": {"method": "r²SCAN", "program": "dft", "energy_above_hull_meV_per_atom": 0, "magnetic_order": "none"}, "notes_on_the_results": {"notes": ["The fit to HSE06's levels misses by more than our check allows. The interpolation misses further points by about 17 meV, which is more than our check allows. So the figures are only a guide, and aren't counted as this crystal's values.", "The bands are r²SCAN's, corrected by a fit to HSE06's own levels at 113 k-points. Near the edges the fit misses a point that is left out of it by about 56 meV, on average.", "The bands have an overlap of 5.78 eV, against an overlap of 4.87 eV in r²SCAN with spin–orbit coupling. A narrow gap or an overlap can change much with the method, and these results with it.", "Within 0.3 eV of their bottom, the conduction bands have minima at a point near k = (0.17, 0, 0.5) (4 valleys) and at a point near k = (0, 0, 0.42) (2 valleys, 0.10 eV higher). Here k is in the reciprocal axes of the conventional cell. Valleys with a barrier of under 15 meV between them count as one.", "BoltzTraP2 interpolated the bands from 652 k-points that symmetry leaves distinct, and misses further points in and around the overlap by about 17 meV.", "If the real crystal has a gap, even HSE06 may leave it too narrow or closed, since the structure was relaxed without one, which can move the bonds that set it.", "The undoped crystal's own electrons and holes change the coefficient by 10 μV/K or more up to 10²¹ per cm³ at 300 K, up to 10²¹ at 600 K and up to 10²¹ at 900 K, and the second set's often at heavier doping and lower temperature too. Those values hang on the overlap, and on giving electrons and holes the same relaxation time.", "The undoped values hang on the overlap, and the coefficient above all on the assumption that electrons and holes have the same relaxation time.", "The highest power factor is sought among the dopings of 10¹⁷ to 10²¹ per cm³ that give the coefficient the carriers' own sign, and leave the Fermi level within 0.5 eV of the overlap. At 300 K it is still rising at one of those limits. At 600 and 900 K there is no such doping. At 300 K its coefficient is under 100 μV/K in size, so the carriers' own conduction of heat would leave a poor thermoelectric.", "The remaining notes are on the crystal's structure and ground state.", "Learned potentials relaxed some other structures of this formula and put them higher, and DFT didn't calculate them, so one may still be lower."]}, "run_times": {"this_property": ["r²SCAN+SOC single point with band energies, 6 runs (2 atoms, 1,728 k-points): from 7 s (bands at 15 k-points) to 17 s (bands at 282 k-points) on 4 vCPUs (AMD EPYC), summing to 75 s.", "Gaussian-process model of a hybrid's correction to the bands, 5 runs: 2 s each on 4 vCPUs (AMD EPYC), summing to 10 s.", "HSE06+SOC single point with band energies, 4 runs (2 atoms, 216 k-points, light settings): from 1.7 min (bands at 13 k-points) to 3.7 min (bands at 28 k-points) on 16 vCPUs (AMD EPYC), summing to 9.8 min.", "BoltzTraP2, band interpolation and Boltzmann transport (2 atoms, 7 bands, 652 irreducible k-points): 22 s on 4 vCPUs (AMD EPYC).", "BoltzTraP2, band interpolation and search for valleys (2 atoms, 7 bands, 652 irreducible k-points): 14 s on 4 vCPUs (AMD EPYC).", "Together these used 2.7 vCPU-hours."]}}